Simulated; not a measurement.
{"material": "amorphous GeMgO₃ on GaN", "family": "amorphous insulators on GaN and silicon carbide", "design": {"channel": "GaN", "host": "Ge", "guest": "Mg", "share": 0.5, "nitrogen": 0}, "what": "one periodic stack of amorphous GeMgO₃ and GaN(0001), with two interfaces", "formula": "Ga120Mg25Ge25H18N120O84", "method": "Quenched from the melt with the learned potential PET-MAD, and partly relaxed in r²SCAN with the channel's inner planes held. The barriers use this stack's line-up, HSE06 edges for the channel, and dielectric-dependent PBE0 edges for the vibrating glass. The channel is two mirrored halves, whose backs are capped with hydrogen and face each other across a gap.", "check_against_measurements": {"summary": "Barriers for holes were compared with 18 photoemission values from three groups, mostly of simple oxides on GaN. A change of insulator within one group's values was 0.63 eV off, against 1.03 eV for predicting no change, but among the metal oxides alone it was hardly better than predicting no change. Barriers for electrons failed the same check (1.6 eV off, no better than no change), and oxynitrides, the interface's own dipole and the other properties are unchecked.", "properties": {"barrier for holes": {"bar": "missed, with an error in a change of 0.63 eV, where 0.5 was allowed and predicting no change gives 1.03", "least_change_taken_as_resolved": "0.65 eV"}}, "failed": {"barrier for electrons": "an error in a change of 1.63 eV, against a bar of 0.50 and 1.60 for predicting no change"}}, "known_limit": "Against 12 measured cases on GaN and SiC, ten of this method's conduction edges were within about 0.8 eV, as often high as low. MgO's was about 3 eV too low, and that of an oxide of Al and Ti 1.5 eV too high. So a change in the barrier for electrons between insulators was no better than predicting none.", "caveats": ["By our own rule, a cell is partly crystallised if its cations' strongest Bragg peak is over half a perfect crystal's. Glassy ones have 0.15 to 0.4 of it, and some lie between.", "The hybrid's gaps of these glasses can miss those of real films by about 2 eV either way. Silica's is 9.9 eV against a measured 8.9 (Afanas'ev and Stesmans, 2000), and MgO's barriers on GaN are 2.3 eV for holes and 0.1 for electrons, against a measured 1.2 and 2.8 (Supardan and colleagues, 2019)."], "against_photoemission": "This very pair wasn't compared. In the check's MgO on GaN, the insulator's conduction edge over the channel's valence edge is 2.91 eV below one group's measured value, and the barrier for holes is 1.12 eV above one group's measured value. This design may miss by another amount.", "quench_ps": 13.8, "partly_crystallised": false, "strongest_bragg_peak_of_the_cations": 0.205, "barriers_ev": {"electrons": 1.899, "holes": 0.872}, "r2scan_gap_at_one_k_point_ev": 1.762, "largest_force_left_ev_angstrom": 0.024, "structure_from_learned_potential": {"lattice_angstrom": [[9.567, 5.524, 0.0], [-9.567, 5.524, 0.0], [0.0, 0.0, 46.486]], "sites_fractional": [["Ga", 0.9986, 0.4921, 0.604], ["Ga", 0.1685, 0.8341, 0.6034], ["Ga", 0.0001, 0.0001, 0.6014], ["Ga", 0.1738, 0.3394, 0.601], ["Ga", 0.3329, 0.6672, 0.6042], ["Ga", 0.3393, 0.1724, 0.6026], ["Ga", 0.5027, 0.4986, 0.6046], ["Ga", 0.6612, 0.827, 0.605], ["Ga", 0.4995, 0.9963, 0.6025], ["Ga", 0.6698, 0.3318, 0.6019], ["Ga", 0.8404, 0.6723, 0.6041], ["Ga", 0.8316, 0.1599, 0.6032], ["N", 0.1624, 0.6626, 0.5907], ["N", 0.3344, 0.0012, 0.5898], ["N", 0.1698, 0.1686, 0.5899], ["N", 0.3426, 0.5067, 0.589], ["N", 0.5004, 0.8316, 0.5892], ["N", 0.5053, 0.3358, 0.5888], ["N", 0.6707, 0.6661, 0.5911], ["N", 0.8283, 0.9933, 0.5897], ["N", 0.6681, 0.1643, 0.5897], ["N", 0.8368, 0.5019, 0.5907], ["N", 0.0036, 0.835, 0.5891], ["N", 0.9983, 0.3273, 0.5894], ["Ga", 0.1663, 0.666, 0.5481], ["Ga", 0.3334, 0.0001, 0.5476], ["Ga", 0.1673, 0.1669, 0.5474], ["Ga", 0.3358, 0.502, 0.5474], ["Ga", 0.5003, 0.8328, 0.5476], ["Ga", 0.5007, 0.3343, 0.5473], ["Ga", 0.6671, 0.6667, 0.5484], ["Ga", 0.8316, 0.9986, 0.5476], ["Ga", 0.6668, 0.1661, 0.5475], ["Ga", 0.8342, 0.5008, 0.548], ["Ga", 0.0003, 0.833, 0.5474], ["Ga", 0.9993, 0.3325, 0.5474], ["N", 0.0, 0.5, 0.5339], ["N", 0.1667, 0.8333, 0.5339], ["N", 0.0, 0.0, 0.5339], ["N", 0.1667, 0.3333, 0.5339], ["N", 0.3333, 0.6667, 0.5339], ["N", 0.3333, 0.1667, 0.5339], ["N", 0.5, 0.5, 0.5339], ["N", 0.6667, 0.8333, 0.5339], ["N", 0.5, 0.0, 0.5339], ["N", 0.6667, 0.3333, 0.5339], ["N", 0.8333, 0.6667, 0.5339], ["N", 0.8333, 0.1667, 0.5339], ["Ga", 0.0, 0.5, 0.4918], ["Ga", 0.1667, 0.8333, 0.4918], ["Ga", 0.0, 0.0, 0.4918], ["Ga", 0.1667, 0.3333, 0.4918], ["Ga", 0.3333, 0.6667, 0.4918], ["Ga", 0.3333, 0.1667, 0.4918], ["Ga", 0.5, 0.5, 0.4918], ["Ga", 0.6667, 0.8333, 0.4918], ["Ga", 0.5, 0.0, 0.4918], ["Ga", 0.6667, 0.3333, 0.4918], ["Ga", 0.8333, 0.6667, 0.4918], ["Ga", 0.8333, 0.1667, 0.4918], ["N", 0.1667, 0.6667, 0.4781], ["N", 0.3333, 1.0, 0.4781], ["N", 0.1667, 0.1667, 0.4781], ["N", 0.3333, 0.5, 0.4781], ["N", 0.5, 0.8333, 0.4781], ["N", 0.5, 0.3333, 0.4781], ["N", 0.6667, 0.6667, 0.4781], ["N", 0.8333, 1.0, 0.4781], ["N", 0.6667, 0.1667, 0.4781], ["N", 0.8333, 0.5, 0.4781], ["N", 0.0, 0.8333, 0.4781], ["N", 1.0, 0.3333, 0.4781], ["Ga", 0.1667, 0.6667, 0.436], ["Ga", 0.3333, 1.0, 0.436], ["Ga", 0.1667, 0.1667, 0.436], ["Ga", 0.3333, 0.5, 0.436], ["Ga", 0.5, 0.8333, 0.436], ["Ga", 0.5, 0.3333, 0.436], ["Ga", 0.6667, 0.6667, 0.436], ["Ga", 0.8333, 1.0, 0.436], ["Ga", 0.6667, 0.1667, 0.436], ["Ga", 0.8333, 0.5, 0.436], ["Ga", 0.0, 0.8333, 0.436], ["Ga", 1.0, 0.3333, 0.436], ["N", 0.0, 0.5, 0.4222], ["N", 0.1667, 0.8333, 0.4222], ["N", 0.0, 0.0, 0.4222], ["N", 0.1667, 0.3333, 0.4222], ["N", 0.3333, 0.6667, 0.4222], ["N", 0.3333, 0.1667, 0.4222], ["N", 0.5, 0.5, 0.4222], ["N", 0.6667, 0.8333, 0.4222], ["N", 0.5, 0.0, 0.4222], ["N", 0.6667, 0.3333, 0.4222], ["N", 0.8333, 0.6667, 0.4222], ["N", 0.8333, 0.1667, 0.4222], ["Ga", 0.0, 0.5, 0.3801], ["Ga", 0.1667, 0.8333, 0.3801], ["Ga", 0.0, 0.0, 0.3801], ["Ga", 0.1667, 0.3333, 0.3801], ["Ga", 0.3333, 0.6667, 0.3801], ["Ga", 0.3333, 0.1667, 0.3801], ["Ga", 0.5, 0.5, 0.3801], ["Ga", 0.6667, 0.8333, 0.3801], ["Ga", 0.5, 0.0, 0.3801], ["Ga", 0.6667, 0.3333, 0.3801], ["Ga", 0.8333, 0.6667, 0.3801], ["Ga", 0.8333, 0.1667, 0.3801], ["N", 0.1667, 0.6667, 0.3663], ["N", 0.3333, 1.0, 0.3663], ["N", 0.1667, 0.1667, 0.3663], ["N", 0.3333, 0.5, 0.3663], ["N", 0.5, 0.8333, 0.3663], ["N", 0.5, 0.3333, 0.3663], ["N", 0.6667, 0.6667, 0.3663], ["N", 0.8333, 1.0, 0.3663], ["N", 0.6667, 0.1667, 0.3663], ["N", 0.8333, 0.5, 0.3663], ["N", 0.0, 0.8333, 0.3663], ["N", 1.0, 0.3333, 0.3663], ["H", 0.3333, 1.0, 0.3444], ["H", 0.1667, 0.1667, 0.3444], ["H", 0.3333, 0.5, 0.3444], ["H", 0.5, 0.8333, 0.3444], ["H", 0.6667, 0.6667, 0.3444], ["H", 0.6667, 0.1667, 0.3444], ["H", 0.8333, 0.5, 0.3444], ["H", 0.0, 0.8333, 0.3444], ["H", 1.0, 0.3333, 0.3444], ["Ga", 0.005, 0.5041, 0.0003], ["Ga", 0.1691, 0.8347, 0.0011], ["Ga", 0.9948, 0.9992, 0.9998], ["Ga", 0.1696, 0.3375, 0.9983], ["Ga", 0.3313, 0.6671, 0.0008], ["Ga", 0.3288, 0.1637, 0.9968], ["Ga", 0.5028, 0.5043, 0.0008], ["Ga", 0.6617, 0.8368, 0.0006], ["Ga", 0.504, 0.0072, 0.0016], ["Ga", 0.6696, 0.3354, 0.002], ["Ga", 0.8328, 0.6686, 1.0], ["Ga", 0.8325, 0.1678, 0.0036], ["N", 0.1673, 0.6679, 0.0151], ["N", 0.3343, 0.0045, 0.0139], ["N", 0.1649, 0.1684, 0.0119], ["N", 0.3347, 0.5002, 0.0136], ["N", 0.496, 0.835, 0.0141], ["N", 0.4974, 0.3331, 0.012], ["N", 0.6671, 0.6714, 0.0136], ["N", 0.8301, 0.9994, 0.0151], ["N", 0.6691, 0.1707, 0.0162], ["N", 0.8374, 0.5043, 0.0141], ["N", 0.0002, 0.8348, 0.0131], ["N", 0.0036, 0.3355, 0.0132], ["Ga", 0.1668, 0.6669, 0.0564], ["Ga", 0.3335, 0.0011, 0.0557], ["Ga", 0.1669, 0.1671, 0.0548], ["Ga", 0.3332, 0.4998, 0.0558], ["Ga", 0.4994, 0.8335, 0.0561], ["Ga", 0.4988, 0.3324, 0.0552], ["Ga", 0.6671, 0.6676, 0.0559], ["Ga", 0.8331, 0.9994, 0.0565], ["Ga", 0.6667, 0.1669, 0.0572], ["Ga", 0.8345, 0.5009, 0.056], ["Ga", 0.0001, 0.8335, 0.0555], ["Ga", 0.0014, 0.3343, 0.0559], ["N", 0.0, 0.5, 0.0696], ["N", 0.1667, 0.8333, 0.0696], ["N", 0.0, 0.0, 0.0696], ["N", 0.1667, 0.3333, 0.0696], ["N", 0.3333, 0.6667, 0.0696], ["N", 0.3333, 0.1667, 0.0696], ["N", 0.5, 0.5, 0.0696], ["N", 0.6667, 0.8333, 0.0696], ["N", 0.5, 0.0, 0.0696], ["N", 0.6667, 0.3333, 0.0696], ["N", 0.8333, 0.6667, 0.0696], ["N", 0.8333, 0.1667, 0.0696], ["Ga", 0.0, 0.5, 0.1117], ["Ga", 0.1667, 0.8333, 0.1117], ["Ga", 0.0, 0.0, 0.1117], ["Ga", 0.1667, 0.3333, 0.1117], ["Ga", 0.3333, 0.6667, 0.1117], ["Ga", 0.3333, 0.1667, 0.1117], ["Ga", 0.5, 0.5, 0.1117], ["Ga", 0.6667, 0.8333, 0.1117], ["Ga", 0.5, 0.0, 0.1117], ["Ga", 0.6667, 0.3333, 0.1117], ["Ga", 0.8333, 0.6667, 0.1117], ["Ga", 0.8333, 0.1667, 0.1117], ["N", 0.1667, 0.6667, 0.1255], ["N", 0.3333, 1.0, 0.1255], ["N", 0.1667, 0.1667, 0.1255], ["N", 0.3333, 0.5, 0.1255], ["N", 0.5, 0.8333, 0.1255], ["N", 0.5, 0.3333, 0.1255], ["N", 0.6667, 0.6667, 0.1255], ["N", 0.8333, 1.0, 0.1255], ["N", 0.6667, 0.1667, 0.1255], ["N", 0.8333, 0.5, 0.1255], ["N", 0.0, 0.8333, 0.1255], ["N", 1.0, 0.3333, 0.1255], ["Ga", 0.1667, 0.6667, 0.1676], ["Ga", 0.3333, 1.0, 0.1676], ["Ga", 0.1667, 0.1667, 0.1676], ["Ga", 0.3333, 0.5, 0.1676], ["Ga", 0.5, 0.8333, 0.1676], ["Ga", 0.5, 0.3333, 0.1676], ["Ga", 0.6667, 0.6667, 0.1676], ["Ga", 0.8333, 1.0, 0.1676], ["Ga", 0.6667, 0.1667, 0.1676], ["Ga", 0.8333, 0.5, 0.1676], ["Ga", 0.0, 0.8333, 0.1676], ["Ga", 1.0, 0.3333, 0.1676], ["N", 0.0, 0.5, 0.1814], ["N", 0.1667, 0.8333, 0.1814], ["N", 0.0, 0.0, 0.1814], ["N", 0.1667, 0.3333, 0.1814], ["N", 0.3333, 0.6667, 0.1814], ["N", 0.3333, 0.1667, 0.1814], ["N", 0.5, 0.5, 0.1814], ["N", 0.6667, 0.8333, 0.1814], ["N", 0.5, 0.0, 0.1814], ["N", 0.6667, 0.3333, 0.1814], ["N", 0.8333, 0.6667, 0.1814], ["N", 0.8333, 0.1667, 0.1814], ["Ga", 0.0, 0.5, 0.2235], ["Ga", 0.1667, 0.8333, 0.2235], ["Ga", 0.0, 0.0, 0.2235], ["Ga", 0.1667, 0.3333, 0.2235], ["Ga", 0.3333, 0.6667, 0.2235], ["Ga", 0.3333, 0.1667, 0.2235], ["Ga", 0.5, 0.5, 0.2235], ["Ga", 0.6667, 0.8333, 0.2235], ["Ga", 0.5, 0.0, 0.2235], ["Ga", 0.6667, 0.3333, 0.2235], ["Ga", 0.8333, 0.6667, 0.2235], ["Ga", 0.8333, 0.1667, 0.2235], ["N", 0.1667, 0.6667, 0.2373], ["N", 0.3333, 1.0, 0.2373], ["N", 0.1667, 0.1667, 0.2373], ["N", 0.3333, 0.5, 0.2373], ["N", 0.5, 0.8333, 0.2373], ["N", 0.5, 0.3333, 0.2373], ["N", 0.6667, 0.6667, 0.2373], ["N", 0.8333, 1.0, 0.2373], ["N", 0.6667, 0.1667, 0.2373], ["N", 0.8333, 0.5, 0.2373], ["N", 0.0, 0.8333, 0.2373], ["N", 1.0, 0.3333, 0.2373], ["H", 0.3333, 1.0, 0.2592], ["H", 0.1667, 0.1667, 0.2592], ["H", 0.3333, 0.5, 0.2592], ["H", 0.5, 0.8333, 0.2592], ["H", 0.6667, 0.6667, 0.2592], ["H", 0.6667, 0.1667, 0.2592], ["H", 0.8333, 0.5, 0.2592], ["H", 0.0, 0.8333, 0.2592], ["H", 1.0, 0.3333, 0.2592], ["O", 0.4319, 0.7336, 0.8367], ["Ge", 0.4781, 0.0398, 0.7727], ["O", 0.4304, 0.9818, 0.8621], ["O", 0.1289, 0.4832, 0.6924], ["O", 0.8174, 0.1295, 0.6438], ["O", 0.3049, 0.1278, 0.9576], ["Mg", 0.2653, 0.1085, 0.8017], ["Ge", 0.6811, 0.1933, 0.9436], ["Mg", 0.0075, 0.9195, 0.7315], ["O", 0.2043, 0.398, 0.6382], ["Ge", 0.0799, 0.3889, 0.6612], ["Ge", 0.0752, 0.348, 0.8579], ["Mg", 0.3241, 0.6175, 0.8698], ["O", 0.6767, 0.3249, 0.6424], ["O", 0.4781, 0.2856, 0.8658], ["Mg", 0.7853, 0.2889, 0.744], ["Ge", 0.2699, 0.1742, 0.9223], ["Mg", 0.6425, 0.2042, 0.8194], ["O", 0.8891, 0.4963, 0.7302], ["Mg", 0.7032, 0.5099, 0.7274], ["Ge", 0.5241, 0.9016, 0.8501], ["Ge", 0.7099, 0.9975, 0.711], ["Ge", 0.2864, 0.5741, 0.7123], ["O", 0.5179, 0.4791, 0.6441], ["O", 0.6557, 0.4648, 0.6849], ["Mg", 0.9549, 0.0348, 0.8854], ["Ge", 0.3446, 0.4729, 0.9375], ["O", 0.0633, 0.9385, 0.6906], ["O", 0.0346, 0.5168, 0.9604], ["O", 0.3398, 0.083, 0.9039], ["O", 0.6518, 0.8645, 0.9609], ["O", 0.6186, 0.3124, 0.738], ["O", 0.5074, 0.1751, 0.6836], ["O", 0.06, 0.4319, 0.8907], ["Mg", 0.6853, 0.4419, 0.8727], ["O", 0.5577, 0.9398, 0.6887], ["O", 0.6642, 0.1243, 0.7732], ["Ge", 0.0446, 0.5886, 0.8811], ["O", 0.1727, 0.8731, 0.6429], ["Mg", 0.8596, 0.4982, 0.9381], ["O", 0.1088, 0.1337, 0.9107], ["O", 0.4325, 0.6637, 0.689], ["O", 0.6001, 0.5775, 0.8656], ["O", 0.2718, 0.5309, 0.7894], ["Ge", 0.6833, 0.748, 0.8776], ["Ge", 0.0224, 0.8121, 0.6654], ["O", 0.7006, 0.4855, 0.9145], ["Mg", 0.7116, 0.978, 0.7877], ["Ge", 0.4974, 0.1467, 0.8795], ["O", 0.0827, 0.7953, 0.7413], ["Mg", 0.3673, 0.4323, 0.7747], ["O", 0.2538, 0.4174, 0.856], ["Ge", 0.5327, 0.3346, 0.66], ["O", 0.4805, 0.4405, 0.8101], ["O", 0.8058, 0.6362, 0.9607], ["Mg", 0.1828, 0.2576, 0.7137], ["O", 0.3457, 0.243, 0.7111], ["O", 0.4029, 0.0397, 0.7388], ["O", 0.3188, 0.6457, 0.9613], ["O", 0.6467, 0.0161, 0.8258], ["O", 0.3001, 0.4499, 0.7323], ["Mg", 0.9088, 0.5585, 0.8212], ["Mg", 0.5943, 0.6233, 0.6777], ["O", 0.0449, 0.1157, 0.7389], ["O", 0.684, 0.9168, 0.7432], ["O", 0.51, 0.5369, 0.9593], ["O", 0.6729, 0.7308, 0.9172], ["O", 0.0425, 0.2255, 0.6789], ["Ge", 0.1938, 0.6912, 0.9424], ["O", 0.3807, 0.355, 0.9192], ["O", 0.0438, 0.6429, 0.917], ["O", 0.832, 0.3101, 0.9216], ["Ge", 0.656, 0.5143, 0.7994], ["Mg", 0.3651, 0.9851, 0.9372], ["O", 0.5986, 0.7591, 0.7833], ["Mg", 0.9207, 0.86, 0.7995], ["O", 0.3753, 0.8635, 0.7818], ["Ge", 0.0492, 0.6475, 0.7228], ["O", 0.9771, 0.9826, 0.6406], ["Ge", 0.4795, 0.8087, 0.6611], ["O", 0.8896, 0.5444, 0.8638], ["Ge", 0.0387, 0.1721, 0.7738], ["Ge", 0.9162, 0.0654, 0.6631], ["O", 0.9988, 0.3158, 0.7702], ["Ge", 0.4673, 0.199, 0.7205], ["Mg", 0.4157, 0.7216, 0.7958], ["O", 0.0091, 0.6635, 0.6855], ["O", 0.6151, 0.787, 0.6448], ["Mg", 0.5014, 0.785, 0.9245], ["O", 0.5818, 0.1093, 0.9117], ["O", 0.6697, 0.6739, 0.7167], ["O", 0.5324, 0.0507, 0.9631], ["O", 0.9113, 0.0429, 0.7953], ["O", 0.8223, 0.156, 0.9629], ["O", 0.4947, 0.9862, 0.6423], ["O", 0.188, 0.6736, 0.8605], ["Ge", 0.668, 0.5914, 0.9361], ["O", 0.9439, 0.181, 0.8646], ["O", 0.9682, 0.4408, 0.6442], ["Mg", 0.0181, 0.3507, 0.9338], ["O", 0.0525, 0.5987, 0.7906], ["O", 0.7239, 0.4018, 0.8073], ["O", 0.806, 0.6636, 0.8124], ["O", 0.1847, 0.3611, 0.9567], ["O", 0.3234, 0.7092, 0.6421], ["O", 0.6205, 0.5444, 0.7632], ["Mg", 0.8406, 0.5045, 0.6651], ["Mg", 0.3476, 0.0239, 0.66], ["O", 0.2197, 0.6679, 0.7304], ["O", 0.3716, 0.5888, 0.9103], ["Mg", 0.6574, 0.139, 0.6673], ["O", 0.8732, 0.6849, 0.6444], ["O", 0.1184, 0.9235, 0.7987], ["O", 0.4517, 0.1364, 0.7994], ["O", 0.3749, 0.196, 0.642], ["O", 0.764, 0.1748, 0.7077], ["O", 0.1943, 0.8288, 0.9624], ["O", 0.8183, 0.9536, 0.6906], ["O", 0.8594, 0.8185, 0.7592], ["O", 0.6761, 0.24, 0.8632], ["O", 0.211, 0.2411, 0.787], ["Mg", 0.7851, 0.181, 0.8871], ["Ge", 0.6824, 0.7406, 0.752], ["O", 0.9517, 0.9823, 0.9613], ["Mg", 0.4271, 0.4164, 0.8506], ["O", 0.6996, 0.339, 0.9632], ["Mg", 0.1683, 0.8, 0.7789], ["Ge", 0.8153, 0.9968, 0.9473], ["O", 0.8143, 0.0397, 0.9121], ["O", 0.0159, 0.4011, 0.8276], ["Ge", 0.0953, 0.4675, 0.7932], ["O", 0.8485, 0.8592, 0.8664], ["O", 0.3358, 0.809, 0.9204], ["O", 0.5804, 0.8389, 0.8815]]}, "structure_after_r2scan": {"lattice_angstrom": [[9.567, 5.524, 0.0], [-9.567, 5.524, 0.0], [0.0, 0.0, 46.486]], "sites_fractional": [["Ga", 0.9962, 0.4896, 0.6043], ["Ga", 0.1669, 0.8318, 0.6033], ["Ga", 0.9985, 0.9979, 0.6011], ["Ga", 0.1725, 0.3383, 0.601], ["Ga", 0.3312, 0.665, 0.6044], ["Ga", 0.3374, 0.1696, 0.6031], ["Ga", 0.5006, 0.4958, 0.6053], ["Ga", 0.6596, 0.8246, 0.605], ["Ga", 0.499, 0.9945, 0.6024], ["Ga", 0.6654, 0.3294, 0.6035], ["Ga", 0.839, 0.6701, 0.6042], ["Ga", 0.8303, 0.1584, 0.6031], ["N", 0.1607, 0.6602, 0.5907], ["N", 0.3331, 0.9989, 0.5897], ["N", 0.1684, 0.1672, 0.59], ["N", 0.3418, 0.5053, 0.589], ["N", 0.499, 0.8294, 0.5891], ["N", 0.5028, 0.3336, 0.589], ["N", 0.669, 0.6636, 0.5913], ["N", 0.8268, 0.9915, 0.5894], ["N", 0.667, 0.164, 0.5899], ["N", 0.8339, 0.4987, 0.591], ["N", 0.0023, 0.8329, 0.5889], ["N", 0.997, 0.326, 0.5893], ["Ga", 0.166, 0.6656, 0.5483], ["Ga", 0.3333, 0.9999, 0.5478], ["Ga", 0.1674, 0.1669, 0.5476], ["Ga", 0.336, 0.5021, 0.5476], ["Ga", 0.5002, 0.8326, 0.5477], ["Ga", 0.5007, 0.3342, 0.5477], ["Ga", 0.6668, 0.6662, 0.5487], ["Ga", 0.8313, 0.9984, 0.5477], ["Ga", 0.6667, 0.1665, 0.5478], ["Ga", 0.8336, 0.5001, 0.5484], ["Ga", 0.0002, 0.8327, 0.5474], ["Ga", 0.9992, 0.3324, 0.5475], ["N", 0.0, 0.5, 0.5339], ["N", 0.1667, 0.8333, 0.5339], ["N", 0.0, 0.0, 0.5339], ["N", 0.1667, 0.3333, 0.5339], ["N", 0.3333, 0.6667, 0.5339], ["N", 0.3333, 0.1667, 0.5339], ["N", 0.5, 0.5, 0.5339], ["N", 0.6667, 0.8333, 0.5339], ["N", 0.5, 0.0, 0.5339], ["N", 0.6667, 0.3333, 0.5339], ["N", 0.8333, 0.6667, 0.5339], ["N", 0.8333, 0.1667, 0.5339], ["Ga", 0.0, 0.5, 0.4918], ["Ga", 0.1667, 0.8333, 0.4918], ["Ga", 0.0, 0.0, 0.4918], ["Ga", 0.1667, 0.3333, 0.4918], ["Ga", 0.3333, 0.6667, 0.4918], ["Ga", 0.3333, 0.1667, 0.4918], ["Ga", 0.5, 0.5, 0.4918], ["Ga", 0.6667, 0.8333, 0.4918], ["Ga", 0.5, 0.0, 0.4918], ["Ga", 0.6667, 0.3333, 0.4918], ["Ga", 0.8333, 0.6667, 0.4918], ["Ga", 0.8333, 0.1667, 0.4918], ["N", 0.1667, 0.6667, 0.4781], ["N", 0.3333, 1.0, 0.4781], ["N", 0.1667, 0.1667, 0.4781], ["N", 0.3333, 0.5, 0.4781], ["N", 0.5, 0.8333, 0.4781], ["N", 0.5, 0.3333, 0.4781], ["N", 0.6667, 0.6667, 0.4781], ["N", 0.8333, 1.0, 0.4781], ["N", 0.6667, 0.1667, 0.4781], ["N", 0.8333, 0.5, 0.4781], ["N", 0.0, 0.8333, 0.4781], ["N", 1.0, 0.3333, 0.4781], ["Ga", 0.1667, 0.6667, 0.436], ["Ga", 0.3333, 1.0, 0.436], ["Ga", 0.1667, 0.1667, 0.436], ["Ga", 0.3333, 0.5, 0.436], ["Ga", 0.5, 0.8333, 0.436], ["Ga", 0.5, 0.3333, 0.436], ["Ga", 0.6667, 0.6667, 0.436], ["Ga", 0.8333, 1.0, 0.436], ["Ga", 0.6667, 0.1667, 0.436], ["Ga", 0.8333, 0.5, 0.436], ["Ga", 0.0, 0.8333, 0.436], ["Ga", 1.0, 0.3333, 0.436], ["N", 0.0, 0.5, 0.4222], ["N", 0.1667, 0.8333, 0.4222], ["N", 0.0, 0.0, 0.4222], ["N", 0.1667, 0.3333, 0.4222], ["N", 0.3333, 0.6667, 0.4222], ["N", 0.3333, 0.1667, 0.4222], ["N", 0.5, 0.5, 0.4222], ["N", 0.6667, 0.8333, 0.4222], ["N", 0.5, 0.0, 0.4222], ["N", 0.6667, 0.3333, 0.4222], ["N", 0.8333, 0.6667, 0.4222], ["N", 0.8333, 0.1667, 0.4222], ["Ga", 0.0, 0.5, 0.3801], ["Ga", 0.1667, 0.8333, 0.3801], ["Ga", 0.0, 0.0, 0.3801], ["Ga", 0.1667, 0.3333, 0.3801], ["Ga", 0.3333, 0.6667, 0.3801], ["Ga", 0.3333, 0.1667, 0.3801], ["Ga", 0.5, 0.5, 0.3801], ["Ga", 0.6667, 0.8333, 0.3801], ["Ga", 0.5, 0.0, 0.3801], ["Ga", 0.6667, 0.3333, 0.3801], ["Ga", 0.8333, 0.6667, 0.3801], ["Ga", 0.8333, 0.1667, 0.3801], ["N", 0.1667, 0.6667, 0.3663], ["N", 0.3333, 1.0, 0.3663], ["N", 0.1667, 0.1667, 0.3663], ["N", 0.3333, 0.5, 0.3663], ["N", 0.5, 0.8333, 0.3663], ["N", 0.5, 0.3333, 0.3663], ["N", 0.6667, 0.6667, 0.3663], ["N", 0.8333, 1.0, 0.3663], ["N", 0.6667, 0.1667, 0.3663], ["N", 0.8333, 0.5, 0.3663], ["N", 0.0, 0.8333, 0.3663], ["N", 1.0, 0.3333, 0.3663], ["H", 0.3333, 1.0, 0.3444], ["H", 0.1667, 0.1667, 0.3444], ["H", 0.3333, 0.5, 0.3444], ["H", 0.5, 0.8333, 0.3444], ["H", 0.6667, 0.6667, 0.3444], ["H", 0.6667, 0.1667, 0.3444], ["H", 0.8333, 0.5, 0.3444], ["H", 0.0, 0.8333, 0.3444], ["H", 1.0, 0.3333, 0.3444], ["Ga", 0.0045, 0.5043, 0.9999], ["Ga", 0.1688, 0.835, 0.0007], ["Ga", 0.9944, 0.9995, 0.9994], ["Ga", 0.1695, 0.3384, 0.9982], ["Ga", 0.3306, 0.6676, 0.0005], ["Ga", 0.3281, 0.1636, 0.9965], ["Ga", 0.5022, 0.5051, 0.0005], ["Ga", 0.6615, 0.8374, 0.0004], ["Ga", 0.5038, 0.0072, 0.0014], ["Ga", 0.6689, 0.3359, 0.0019], ["Ga", 0.8319, 0.6688, 0.9997], ["Ga", 0.8325, 0.1685, 0.0034], ["N", 0.1667, 0.6682, 0.0151], ["N", 0.3341, 0.0048, 0.0138], ["N", 0.1645, 0.1686, 0.0118], ["N", 0.3346, 0.5011, 0.0136], ["N", 0.4958, 0.8352, 0.0141], ["N", 0.4968, 0.3339, 0.0119], ["N", 0.6666, 0.6717, 0.0136], ["N", 0.83, 1.0, 0.0151], ["N", 0.6691, 0.1713, 0.0161], ["N", 0.8369, 0.5048, 0.014], ["N", 0.9998, 0.8351, 0.0129], ["N", 0.0035, 0.3361, 0.0133], ["Ga", 0.1667, 0.6669, 0.0562], ["Ga", 0.3334, 0.0011, 0.0555], ["Ga", 0.1667, 0.1671, 0.0546], ["Ga", 0.3331, 0.4999, 0.0557], ["Ga", 0.4993, 0.8335, 0.0559], ["Ga", 0.4985, 0.3325, 0.0551], ["Ga", 0.667, 0.6676, 0.0558], ["Ga", 0.833, 0.9995, 0.0564], ["Ga", 0.6667, 0.167, 0.0571], ["Ga", 0.8346, 0.5011, 0.0558], ["Ga", 1.0, 0.8335, 0.0553], ["Ga", 0.0014, 0.3344, 0.0557], ["N", 0.0, 0.5, 0.0696], ["N", 0.1667, 0.8333, 0.0696], ["N", 0.0, 0.0, 0.0696], ["N", 0.1667, 0.3333, 0.0696], ["N", 0.3333, 0.6667, 0.0696], ["N", 0.3333, 0.1667, 0.0696], ["N", 0.5, 0.5, 0.0696], ["N", 0.6667, 0.8333, 0.0696], ["N", 0.5, 0.0, 0.0696], ["N", 0.6667, 0.3333, 0.0696], ["N", 0.8333, 0.6667, 0.0696], ["N", 0.8333, 0.1667, 0.0696], ["Ga", 0.0, 0.5, 0.1117], ["Ga", 0.1667, 0.8333, 0.1117], ["Ga", 0.0, 0.0, 0.1117], ["Ga", 0.1667, 0.3333, 0.1117], ["Ga", 0.3333, 0.6667, 0.1117], ["Ga", 0.3333, 0.1667, 0.1117], ["Ga", 0.5, 0.5, 0.1117], ["Ga", 0.6667, 0.8333, 0.1117], ["Ga", 0.5, 0.0, 0.1117], ["Ga", 0.6667, 0.3333, 0.1117], ["Ga", 0.8333, 0.6667, 0.1117], ["Ga", 0.8333, 0.1667, 0.1117], ["N", 0.1667, 0.6667, 0.1255], ["N", 0.3333, 1.0, 0.1255], ["N", 0.1667, 0.1667, 0.1255], ["N", 0.3333, 0.5, 0.1255], ["N", 0.5, 0.8333, 0.1255], ["N", 0.5, 0.3333, 0.1255], ["N", 0.6667, 0.6667, 0.1255], ["N", 0.8333, 1.0, 0.1255], ["N", 0.6667, 0.1667, 0.1255], ["N", 0.8333, 0.5, 0.1255], ["N", 0.0, 0.8333, 0.1255], ["N", 1.0, 0.3333, 0.1255], ["Ga", 0.1667, 0.6667, 0.1676], ["Ga", 0.3333, 1.0, 0.1676], ["Ga", 0.1667, 0.1667, 0.1676], ["Ga", 0.3333, 0.5, 0.1676], ["Ga", 0.5, 0.8333, 0.1676], ["Ga", 0.5, 0.3333, 0.1676], ["Ga", 0.6667, 0.6667, 0.1676], ["Ga", 0.8333, 1.0, 0.1676], ["Ga", 0.6667, 0.1667, 0.1676], ["Ga", 0.8333, 0.5, 0.1676], ["Ga", 0.0, 0.8333, 0.1676], ["Ga", 1.0, 0.3333, 0.1676], ["N", 0.0, 0.5, 0.1814], ["N", 0.1667, 0.8333, 0.1814], ["N", 0.0, 0.0, 0.1814], ["N", 0.1667, 0.3333, 0.1814], ["N", 0.3333, 0.6667, 0.1814], ["N", 0.3333, 0.1667, 0.1814], ["N", 0.5, 0.5, 0.1814], ["N", 0.6667, 0.8333, 0.1814], ["N", 0.5, 0.0, 0.1814], ["N", 0.6667, 0.3333, 0.1814], ["N", 0.8333, 0.6667, 0.1814], ["N", 0.8333, 0.1667, 0.1814], ["Ga", 0.0, 0.5, 0.2235], ["Ga", 0.1667, 0.8333, 0.2235], ["Ga", 0.0, 0.0, 0.2235], ["Ga", 0.1667, 0.3333, 0.2235], ["Ga", 0.3333, 0.6667, 0.2235], ["Ga", 0.3333, 0.1667, 0.2235], ["Ga", 0.5, 0.5, 0.2235], ["Ga", 0.6667, 0.8333, 0.2235], ["Ga", 0.5, 0.0, 0.2235], ["Ga", 0.6667, 0.3333, 0.2235], ["Ga", 0.8333, 0.6667, 0.2235], ["Ga", 0.8333, 0.1667, 0.2235], ["N", 0.1667, 0.6667, 0.2373], ["N", 0.3333, 1.0, 0.2373], ["N", 0.1667, 0.1667, 0.2373], ["N", 0.3333, 0.5, 0.2373], ["N", 0.5, 0.8333, 0.2373], ["N", 0.5, 0.3333, 0.2373], ["N", 0.6667, 0.6667, 0.2373], ["N", 0.8333, 1.0, 0.2373], ["N", 0.6667, 0.1667, 0.2373], ["N", 0.8333, 0.5, 0.2373], ["N", 0.0, 0.8333, 0.2373], ["N", 1.0, 0.3333, 0.2373], ["H", 0.3333, 1.0, 0.2592], ["H", 0.1667, 0.1667, 0.2592], ["H", 0.3333, 0.5, 0.2592], ["H", 0.5, 0.8333, 0.2592], ["H", 0.6667, 0.6667, 0.2592], ["H", 0.6667, 0.1667, 0.2592], ["H", 0.8333, 0.5, 0.2592], ["H", 0.0, 0.8333, 0.2592], ["H", 1.0, 0.3333, 0.2592], ["O", 0.4254, 0.7402, 0.8347], ["Ge", 0.4665, 0.0504, 0.7721], ["O", 0.4273, 0.9833, 0.8619], ["O", 0.1261, 0.4731, 0.6932], ["O", 0.818, 0.1288, 0.6435], ["O", 0.3036, 0.1284, 0.9574], ["Mg", 0.2598, 0.1123, 0.8021], ["Ge", 0.6769, 0.1939, 0.9433], ["Mg", 0.0076, 0.9192, 0.7313], ["O", 0.2017, 0.4031, 0.6376], ["Ge", 0.0761, 0.3859, 0.6612], ["Ge", 0.0731, 0.3489, 0.8571], ["Mg", 0.325, 0.6234, 0.8686], ["O", 0.6645, 0.3202, 0.6436], ["O", 0.4731, 0.2863, 0.8657], ["Mg", 0.7796, 0.2889, 0.7424], ["Ge", 0.2637, 0.1745, 0.9224], ["Mg", 0.6349, 0.2091, 0.8204], ["O", 0.886, 0.494, 0.7298], ["Mg", 0.7037, 0.5157, 0.7273], ["Ge", 0.5215, 0.906, 0.8487], ["Ge", 0.7096, 0.9991, 0.7102], ["Ge", 0.285, 0.5696, 0.7125], ["O", 0.507, 0.473, 0.6447], ["O", 0.6544, 0.4656, 0.6851], ["Mg", 0.9525, 0.0361, 0.8859], ["Ge", 0.3428, 0.4735, 0.9371], ["O", 0.062, 0.9362, 0.6902], ["O", 0.0308, 0.5147, 0.9602], ["O", 0.3244, 0.079, 0.9027], ["O", 0.6517, 0.8653, 0.9609], ["O", 0.6144, 0.3168, 0.7371], ["O", 0.5027, 0.1594, 0.6845], ["O", 0.0503, 0.4273, 0.8899], ["Mg", 0.6818, 0.4422, 0.8725], ["O", 0.5534, 0.9341, 0.6892], ["O", 0.6498, 0.1236, 0.7698], ["Ge", 0.041, 0.5873, 0.8808], ["O", 0.1703, 0.8673, 0.6428], ["Mg", 0.8578, 0.4983, 0.9379], ["O", 0.1027, 0.143, 0.912], ["O", 0.4283, 0.6576, 0.6887], ["O", 0.5973, 0.5786, 0.8654], ["O", 0.2665, 0.5379, 0.7882], ["Ge", 0.6805, 0.7492, 0.8771], ["Ge", 0.0208, 0.807, 0.6655], ["O", 0.6997, 0.4872, 0.9143], ["Mg", 0.706, 0.9847, 0.7856], ["Ge", 0.4899, 0.1469, 0.8795], ["O", 0.0789, 0.7919, 0.7406], ["Mg", 0.3634, 0.4384, 0.7759], ["O", 0.2521, 0.4212, 0.8557], ["Ge", 0.5126, 0.328, 0.6633], ["O", 0.478, 0.446, 0.8102], ["O", 0.8038, 0.6374, 0.9606], ["Mg", 0.193, 0.2611, 0.7107], ["O", 0.3774, 0.2808, 0.6989], ["O", 0.3718, 0.0668, 0.7417], ["O", 0.3167, 0.6474, 0.9611], ["O", 0.6419, 0.0215, 0.8241], ["O", 0.3017, 0.4457, 0.7324], ["Mg", 0.9056, 0.5651, 0.8212], ["Mg", 0.5918, 0.6198, 0.6777], ["O", 0.0628, 0.1227, 0.738], ["O", 0.6924, 0.9246, 0.7428], ["O", 0.5081, 0.5382, 0.9591], ["O", 0.6669, 0.7301, 0.9168], ["O", 0.0466, 0.222, 0.6775], ["Ge", 0.1933, 0.693, 0.9418], ["O", 0.3791, 0.3548, 0.9193], ["O", 0.0426, 0.6422, 0.9168], ["O", 0.8269, 0.3073, 0.9213], ["Ge", 0.6536, 0.52, 0.7997], ["Mg", 0.3655, 0.989, 0.9361], ["O", 0.5906, 0.7618, 0.7818], ["Mg", 0.9166, 0.8651, 0.7991], ["O", 0.3678, 0.8716, 0.779], ["Ge", 0.0472, 0.6435, 0.7226], ["O", 0.9736, 0.9779, 0.6401], ["Ge", 0.4785, 0.8048, 0.6613], ["O", 0.8861, 0.5452, 0.8637], ["Ge", 0.0401, 0.177, 0.7724], ["Ge", 0.9155, 0.0626, 0.6626], ["O", 0.9975, 0.3184, 0.7687], ["Ge", 0.466, 0.2087, 0.7186], ["Mg", 0.4092, 0.7303, 0.7937], ["O", 0.0073, 0.6588, 0.6853], ["O", 0.6131, 0.7834, 0.6446], ["Mg", 0.4997, 0.7857, 0.9239], ["O", 0.566, 0.1141, 0.9128], ["O", 0.6673, 0.6765, 0.7164], ["O", 0.5322, 0.049, 0.9631], ["O", 0.907, 0.0477, 0.7928], ["O", 0.8244, 0.1584, 0.9628], ["O", 0.4967, 0.9835, 0.642], ["O", 0.1841, 0.6733, 0.8603], ["Ge", 0.6661, 0.5928, 0.9358], ["O", 0.9436, 0.1802, 0.8638], ["O", 0.9634, 0.4375, 0.6445], ["Mg", 0.014, 0.3461, 0.9338], ["O", 0.0457, 0.5995, 0.7902], ["O", 0.7197, 0.4064, 0.8082], ["O", 0.8021, 0.6698, 0.8129], ["O", 0.1844, 0.3628, 0.957], ["O", 0.3223, 0.7083, 0.6422], ["O", 0.6222, 0.5489, 0.7633], ["Mg", 0.8316, 0.4985, 0.6653], ["Mg", 0.3469, 0.0154, 0.6598], ["O", 0.2185, 0.6654, 0.7298], ["O", 0.3661, 0.5882, 0.9099], ["Mg", 0.6565, 0.1403, 0.6664], ["O", 0.8717, 0.6814, 0.6443], ["O", 0.1136, 0.9276, 0.7984], ["O", 0.4468, 0.1407, 0.8009], ["O", 0.3687, 0.1858, 0.6422], ["O", 0.764, 0.1763, 0.7062], ["O", 0.1928, 0.8291, 0.9621], ["O", 0.8165, 0.9532, 0.69], ["O", 0.8581, 0.8192, 0.7587], ["O", 0.6709, 0.2392, 0.8638], ["O", 0.2078, 0.2473, 0.7879], ["Mg", 0.788, 0.1865, 0.8861], ["Ge", 0.6811, 0.7437, 0.7517], ["O", 0.9499, 0.9822, 0.9611], ["Mg", 0.4243, 0.4184, 0.8505], ["O", 0.6969, 0.3395, 0.9632], ["Mg", 0.1598, 0.8024, 0.7787], ["Ge", 0.814, 0.9985, 0.9472], ["O", 0.8068, 0.0379, 0.9119], ["O", 0.0125, 0.3993, 0.8267], ["Ge", 0.0892, 0.4685, 0.7923], ["O", 0.8467, 0.861, 0.8667], ["O", 0.3352, 0.8114, 0.92], ["O", 0.5746, 0.8368, 0.88]]}, "definitions": "The barrier for holes is the channel's valence edge less the insulator's, and that for electrons is the insulator's conduction edge less the channel's. By our own rule, the glass's valence edge passes over one filled level for every 20 anions, which in oxides usually puts it 0.2 to 0.7 eV under the highest, and with nitrogen can put it further. Its conduction edge passes over up to as many empty levels that are spread over fewer than ten atoms.", "run_times": ["r²SCAN and HSE06 on the channel's crystal (4 atoms): 11 s on 16 vCPUs (Intel Xeon).", "melt, quench and vibrations of the glass with PET-MAD, 6 runs (120 atoms): 2,277 to 2,876 s each on 4 vCPUs (AMD EPYC).", "r²SCAN relaxation of the glass in the DFT code, 6 runs (120 atoms): 166 to 656 s each on 16 vCPUs (AMD EPYC, Intel Xeon).", "levels of the glass in the DFT code, once with HSE06 and twice with dielectric-dependent PBE0, 6 runs (120 atoms): 335 to 704 s each on 16 vCPUs (AMD EPYC).", "melt and quench of the insulator on the channel with PET-MAD, 10 runs (302 atoms): 1,591 to 2,232 s each on 16 vCPUs (AMD EPYC).", "r²SCAN relaxation of the stack in the DFT code, 10 runs (392 atoms): 380 to 859 s each on 16 vCPUs (AMD EPYC, Intel Xeon)."]}